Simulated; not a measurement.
{"series": "Quadrupole couplings: oxygen vacancies in amorphous In–Zn oxide (In:Zn = 2:1)", "what_changes": "the site", "about": "These values are gathered from the members' own records, and the series may have further members that aren't given here. A pair of members is compared in the methods that have both. The methods disagree on it if two put it in opposite orders, each by more than any stated margin, and it's otherwise too close to tell if one is within that margin. Signs are counted likewise. A percentage is null where the mean size is within the margin. Agreement between methods doesn't show that they're right.", "quantities": [{"quantity": "the size of ¹¹⁵In's C_Q at a metal with a share of the trapped electrons at charge 0, in MHz", "methods_and_checks": ["Plane-wave PAW DFT in VASP 6.6.1, with the potentials In_d, Ga_d_GW, Zn, O and H, at 450 eV, in a periodic amorphous cell of about 72 metal atoms, made self-consistent at the one k-point (¼, ¼, ¼). Each run begins with a rough one in PBEsol, which in a charged cell gives a BRMIX warning, as it starts from neutral atoms. Every run is a single point at a structure that r²SCAN relaxed in our DFT code, in a cell that a learned potential had quenched. A defect's structure is a minimum from a search about one site. It needn't be the lowest there, nor its charge the stable one. The cell has one defect for about 100 O, and a uniform background cancels any charge. Its O are matched to the perfect film's by the least movement, which also names any vacant site, and a distance from the defect is from the nearest of that site and its H. r²SCAN and LAK are meta-GGAs, and HSE06 is a screened hybrid. A quadrupole coupling, as NMR sees it, is C_Q = eQV_zz/h, where V_zz is the largest principal value in size of the electric field gradient at the nucleus, with the atoms at rest and no spin. η is that tensor's asymmetry, from 0 to 1, and near 1 the sign of C_Q means little. Q is 2.85783 for ²H, −25.58 for ¹⁷O, 772 for ¹¹⁵In, 107 for ⁷¹Ga and 122 for ⁶⁷Zn, in mb (Pyykkö, Mol. Phys. 116, 1328, 2018), the last good to 8%. The cores are frozen, so their polarisation is left out. The atoms described are any H, any hydroxyl's O, the nearest metal to any H on metal and, where electrons are trapped, the nearby metal or pair of metals whose spheres gain most s electrons in r²SCAN. Beside an H, those must also match the metals that hold the electrons in our DFT code. If that leaves no O or no metal, the most changed one is added, which is that within 4 Å whose 1s level the defect moves most, up or down. In, Ga and Zn count as bonded to O within 2.65, 2.35 and 2.5 Å, and to H within 2.45, 2.2 and 2.25, and H to O within 1.3. Against PySCF's r²SCAN with all electrons in 11 small molecules, the gradients at In, Ga and Zn were on average 10 to 12% too small with the usual potentials, and 2 to 4% with semicore ones, which free the next s and p shells. With either they were about 4% too small at O, and 3% too large at H. In four cells of amorphous InGaZnO₄, semicore potentials raised In's by 10%, Ga's by 9% and Zn's by 4%. No value here is corrected for that. In five defects' cells with the usual potentials, a cutoff of 600 eV or four k-points moved an element's in r²SCAN by under 1% on average. No larger cell was tried, and no second code has repeated a film. Against seven measured couplings of Zn, Ga and O in crystalline oxides and hydroxides, r²SCAN's median miss was 20%, which misses our bar of 15%, LAK's 20% and HSE06's 18%. r²SCAN's were 20 to 26% too small at three Ga, 43% at the one Zn, and up to 17% too large at three O. With semicore potentials, which we tried afterwards, its median miss was 18%. We found none at In or H, or in a film."], "members": [{"note": "Its form is shallow in r²SCAN, and may ionise in a larger cell."}, {"note": "Its form is shallow in r²SCAN, and may ionise in a larger cell."}, {"member": "cell 1, site 108, In 45 (3 O)", "r²SCAN": 245.0, "LAK": 251.0, "HSE06": 258.0}, {"member": "cell 1, site 95, In 25 (3 O)"}, {"member": "cell 1, site 95, In 41 (5 O)"}, {"member": "cell 2, site 128, In 22 (4 O)", "r²SCAN": 217.0, "LAK": 230.0, "HSE06": 228.0}, {"member": "cell 2, site 166, In 11 (4 O)", "note": "Its form is shallow in r²SCAN, and may ionise in a larger cell.", "r²SCAN": 216.0, "LAK": 212.0, "HSE06": 222.0}, {"note": "Its form leaves a lasting rearrangement of the film."}, {"LAK": 304.0, "HSE06": 321.0}, {"note": "Its form is shallow in r²SCAN, and may ionise in a larger cell.", "r²SCAN": 101.0, "LAK": 108.0}, {"note": "Its form is shallow in r²SCAN, and may ionise in a larger cell.", "r²SCAN": 171.0, "LAK": 171.0, "HSE06": 180.0}, {"note": "Its form is shallow in r²SCAN, and may ionise in a larger cell.", "r²SCAN": 238.0, "LAK": 255.0, "HSE06": 260.0}, {"note": "Its form leaves a lasting rearrangement of the film."}, {"member": "cell 4, site 95, In 26 (3 O)", "r²SCAN": 301.0, "LAK": 308.0}, {"note": "Its form relaxes to another structure in HSE06.", "LAK": 286.0, "HSE06": 287.0}, {"note": "Its form relaxes to another structure in HSE06.", "r²SCAN": 98.0, "LAK": 107.0}, {"r²SCAN": 272.0, "LAK": 283.0}, {"r²SCAN": 204.0, "LAK": 211.0, "HSE06": 217.0}, {"member": "cell 6, site 154, In 2 (4 O)", "note": "Its form is shallow in r²SCAN, and may ionise in a larger cell.", "r²SCAN": 231.0, "LAK": 249.0, "HSE06": 254.0}, {"member": "cell 6, site 154, In 32 (5 O)", "note": "Its form is shallow in r²SCAN, and may ionise in a larger cell.", "LAK": 153.0}, {"member": "cell 6, site 77, In 41 (4 O)", "note": "Its form leaves a lasting rearrangement of the film."}, {"note": "Its form leaves a lasting rearrangement of the film."}, {"note": "Its form leaves a lasting rearrangement of the film."}, {"note": "Its form is shallow in r²SCAN, and may ionise in a larger cell.", "r²SCAN": 233.0, "LAK": 251.0, "HSE06": 254.0}, {"note": "Its form is shallow in r²SCAN, and may ionise in a larger cell. Its form leaves a lasting rearrangement of the film.", "LAK": 118.0, "HSE06": 118.0}, {"note": "Its form is shallow in r²SCAN, and may ionise in a larger cell.", "r²SCAN": 429.0, "LAK": 435.0, "HSE06": 462.0}, {"member": "cell 8, site 73, In 28 (3 O)", "note": "Its form leaves a lasting rearrangement of the film."}, {"member": "cell 8, site 97, In 25 (5 O)", "note": "Its form is shallow in r²SCAN, and may ionise in a larger cell. Its form leaves a lasting rearrangement of the film. Its form relaxes to another structure in HSE06.", "LAK": 107.0}, {"member": "cell 8, site 97, In 32 (4 O)", "note": "Its form is shallow in r²SCAN, and may ionise in a larger cell. Its form leaves a lasting rearrangement of the film. Its form relaxes to another structure in HSE06.", "r²SCAN": 251.0, "LAK": 262.0, "HSE06": 273.0}]}, {"quantity": "the size of ¹¹⁵In's C_Q at the most changed metal within 4 Å at charge +2, in MHz", "methods_and_checks": ["Plane-wave PAW DFT in VASP 6.6.1, with the potentials In_d, Ga_d_GW, Zn, O and H, at 450 eV, in a periodic amorphous cell of about 72 metal atoms, made self-consistent at the one k-point (¼, ¼, ¼). Each run begins with a rough one in PBEsol, which in a charged cell gives a BRMIX warning, as it starts from neutral atoms. Every run is a single point at a structure that r²SCAN relaxed in our DFT code, in a cell that a learned potential had quenched. A defect's structure is a minimum from a search about one site. It needn't be the lowest there, nor its charge the stable one. The cell has one defect for about 100 O, and a uniform background cancels any charge. Its O are matched to the perfect film's by the least movement, which also names any vacant site, and a distance from the defect is from the nearest of that site and its H. r²SCAN and LAK are meta-GGAs, and HSE06 is a screened hybrid. A quadrupole coupling, as NMR sees it, is C_Q = eQV_zz/h, where V_zz is the largest principal value in size of the electric field gradient at the nucleus, with the atoms at rest and no spin. η is that tensor's asymmetry, from 0 to 1, and near 1 the sign of C_Q means little. Q is 2.85783 for ²H, −25.58 for ¹⁷O, 772 for ¹¹⁵In, 107 for ⁷¹Ga and 122 for ⁶⁷Zn, in mb (Pyykkö, Mol. Phys. 116, 1328, 2018), the last good to 8%. The cores are frozen, so their polarisation is left out. The atoms described are any H, any hydroxyl's O, the nearest metal to any H on metal and, where electrons are trapped, the nearby metal or pair of metals whose spheres gain most s electrons in r²SCAN. Beside an H, those must also match the metals that hold the electrons in our DFT code. If that leaves no O or no metal, the most changed one is added, which is that within 4 Å whose 1s level the defect moves most, up or down. In, Ga and Zn count as bonded to O within 2.65, 2.35 and 2.5 Å, and to H within 2.45, 2.2 and 2.25, and H to O within 1.3. Against PySCF's r²SCAN with all electrons in 11 small molecules, the gradients at In, Ga and Zn were on average 10 to 12% too small with the usual potentials, and 2 to 4% with semicore ones, which free the next s and p shells. With either they were about 4% too small at O, and 3% too large at H. In four cells of amorphous InGaZnO₄, semicore potentials raised In's by 10%, Ga's by 9% and Zn's by 4%. No value here is corrected for that. In five defects' cells with the usual potentials, a cutoff of 600 eV or four k-points moved an element's in r²SCAN by under 1% on average. No larger cell was tried, and no second code has repeated a film. Against seven measured couplings of Zn, Ga and O in crystalline oxides and hydroxides, r²SCAN's median miss was 20%, which misses our bar of 15%, LAK's 20% and HSE06's 18%. r²SCAN's were 20 to 26% too small at three Ga, 43% at the one Zn, and up to 17% too large at three O. With semicore potentials, which we tried afterwards, its median miss was 18%. We found none at In or H, or in a film."], "members": [{"note": "Its form lies over another that a wider search found at its site.", "r²SCAN": 345.0, "LAK": 336.0, "HSE06": 367.0}, {"note": "Its form lies over another that a wider search found at its site.", "LAK": 169.0, "HSE06": 184.0}, {"member": "cell 1, site 95, In 18 (5 O)", "note": "Its form leaves a lasting rearrangement of the film.", "LAK": 166.0, "HSE06": 178.0}, {"member": "cell 2, site 128, In 20 (4 O)", "r²SCAN": 203.0, "LAK": 202.0, "HSE06": 219.0}, {"member": "cell 2, site 166, In 12 (6 O)", "note": "Its form leaves a lasting rearrangement of the film.", "r²SCAN": 210.0, "LAK": 209.0, "HSE06": 223.0}, {"member": "cell 2, site 93, In 0 (5 O)", "note": "Its form lies over another that a wider search found at its site.", "r²SCAN": 197.0, "LAK": 195.0, "HSE06": 210.0}, {"note": "Its form leaves a lasting rearrangement of the film.", "r²SCAN": 361.0, "LAK": 359.0, "HSE06": 382.0}, {"note": "Its form leaves a lasting rearrangement of the film.", "r²SCAN": 351.0, "LAK": 346.0, "HSE06": 369.0}, {"r²SCAN": 257.0, "LAK": 255.0, "HSE06": 274.0}, {"note": "Its form leaves a lasting rearrangement of the film."}, {"member": "cell 4, site 82, In 18 (6 O)", "r²SCAN": 213.0, "LAK": 211.0, "HSE06": 224.0}, {"member": "cell 4, site 95, In 26 (5 O)", "r²SCAN": 339.0, "LAK": 337.0, "HSE06": 365.0}, {"member": "cell 5, site 141, In 45 (5 O)", "note": "Its form leaves a lasting rearrangement of the film.", "LAK": 285.0, "HSE06": 309.0}, {"note": "Its form lies over another that a wider search found at its site.", "r²SCAN": 295.0, "LAK": 292.0, "HSE06": 312.0}, {"r²SCAN": 178.0, "LAK": 176.0, "HSE06": 186.0}, {"r²SCAN": 260.0, "LAK": 257.0}, {"member": "cell 5, site 96, In 32 (4 O)", "LAK": 222.0}, {"member": "cell 6, site 154, In 32 (5 O)", "r²SCAN": 218.0, "LAK": 215.0}, {"member": "cell 6, site 77, In 13 (4 O)", "note": "Its form lies over another that a wider search found at its site.", "r²SCAN": 136.0, "LAK": 133.0}, {"note": "Its form leaves a lasting rearrangement of the film.", "r²SCAN": 208.0, "LAK": 207.0, "HSE06": 218.0}, {"member": "cell 7, site 78, In 7 (5 O)", "note": "Its form leaves a lasting rearrangement of the film.", "r²SCAN": 252.0, "LAK": 249.0, "HSE06": 268.0}, {"r²SCAN": 221.0, "LAK": 218.0, "HSE06": 234.0}, {"member": "cell 8, site 97, In 32 (5 O)", "note": "Its form leaves a lasting rearrangement of the film. Its form relaxes to another structure in HSE06.", "r²SCAN": 418.0, "LAK": 412.0, "HSE06": 443.0}]}, {"quantity": "the size of ¹⁷O's C_Q at the most changed O within 4 Å at charge 0, in MHz", "methods_and_checks": ["Plane-wave PAW DFT in VASP 6.6.1, with the potentials In_d, Ga_d_GW, Zn, O and H, at 450 eV, in a periodic amorphous cell of about 72 metal atoms, made self-consistent at the one k-point (¼, ¼, ¼). Each run begins with a rough one in PBEsol, which in a charged cell gives a BRMIX warning, as it starts from neutral atoms. Every run is a single point at a structure that r²SCAN relaxed in our DFT code, in a cell that a learned potential had quenched. A defect's structure is a minimum from a search about one site. It needn't be the lowest there, nor its charge the stable one. The cell has one defect for about 100 O, and a uniform background cancels any charge. Its O are matched to the perfect film's by the least movement, which also names any vacant site, and a distance from the defect is from the nearest of that site and its H. r²SCAN and LAK are meta-GGAs, and HSE06 is a screened hybrid. A quadrupole coupling, as NMR sees it, is C_Q = eQV_zz/h, where V_zz is the largest principal value in size of the electric field gradient at the nucleus, with the atoms at rest and no spin. η is that tensor's asymmetry, from 0 to 1, and near 1 the sign of C_Q means little. Q is 2.85783 for ²H, −25.58 for ¹⁷O, 772 for ¹¹⁵In, 107 for ⁷¹Ga and 122 for ⁶⁷Zn, in mb (Pyykkö, Mol. Phys. 116, 1328, 2018), the last good to 8%. The cores are frozen, so their polarisation is left out. The atoms described are any H, any hydroxyl's O, the nearest metal to any H on metal and, where electrons are trapped, the nearby metal or pair of metals whose spheres gain most s electrons in r²SCAN. Beside an H, those must also match the metals that hold the electrons in our DFT code. If that leaves no O or no metal, the most changed one is added, which is that within 4 Å whose 1s level the defect moves most, up or down. In, Ga and Zn count as bonded to O within 2.65, 2.35 and 2.5 Å, and to H within 2.45, 2.2 and 2.25, and H to O within 1.3. Against PySCF's r²SCAN with all electrons in 11 small molecules, the gradients at In, Ga and Zn were on average 10 to 12% too small with the usual potentials, and 2 to 4% with semicore ones, which free the next s and p shells. With either they were about 4% too small at O, and 3% too large at H. In four cells of amorphous InGaZnO₄, semicore potentials raised In's by 10%, Ga's by 9% and Zn's by 4%. No value here is corrected for that. In five defects' cells with the usual potentials, a cutoff of 600 eV or four k-points moved an element's in r²SCAN by under 1% on average. No larger cell was tried, and no second code has repeated a film. Against seven measured couplings of Zn, Ga and O in crystalline oxides and hydroxides, r²SCAN's median miss was 20%, which misses our bar of 15%, LAK's 20% and HSE06's 18%. r²SCAN's were 20 to 26% too small at three Ga, 43% at the one Zn, and up to 17% too large at three O. With semicore potentials, which we tried afterwards, its median miss was 18%. We found none at In or H, or in a film."], "members": [{"note": "Its form is shallow in r²SCAN, and may ionise in a larger cell."}, {"member": "cell 1, site 108, O 93 (In3)", "r²SCAN": 5.34, "LAK": 4.93, "HSE06": 5.64}, {"member": "cell 1, site 95, O 97 (In4)"}, {"member": "cell 2, site 128, O 151 (In3Zn)", "r²SCAN": 1.51, "LAK": 1.39, "HSE06": 1.66}, {"note": "Its form is shallow in r²SCAN, and may ionise in a larger cell.", "r²SCAN": 3.39, "LAK": 3.31, "HSE06": 3.61}, {"note": "Its form leaves a lasting rearrangement of the film."}, {"r²SCAN": 4.37, "LAK": 4.08, "HSE06": 4.6}, {"note": "Its form is shallow in r²SCAN, and may ionise in a larger cell.", "r²SCAN": 4.23, "HSE06": 4.68}, {"note": "Its form is shallow in r²SCAN, and may ionise in a larger cell.", "r²SCAN": 2.33, "LAK": 2.23, "HSE06": 2.36}, {"note": "Its form leaves a lasting rearrangement of the film."}, {"member": "cell 4, site 95, O 154 (In3)", "r²SCAN": 5.43, "LAK": 5.02, "HSE06": 5.7}, {"note": "Its form relaxes to another structure in HSE06.", "r²SCAN": 1.8, "LAK": 1.67, "HSE06": 1.91}, {"LAK": 4.82, "HSE06": 5.56}, {"member": "cell 6, site 154, O 122 (In3Zn)", "note": "Its form is shallow in r²SCAN, and may ionise in a larger cell.", "r²SCAN": 3.14, "LAK": 3.0, "HSE06": 3.25}, {"member": "cell 6, site 77, O 84 (In2Zn2)", "note": "Its form leaves a lasting rearrangement of the film.", "r²SCAN": 1.53, "LAK": 1.53, "HSE06": 1.48}, {"note": "Its form leaves a lasting rearrangement of the film.", "r²SCAN": 1.47, "LAK": 1.39, "HSE06": 1.53}, {"note": "Its form is shallow in r²SCAN, and may ionise in a larger cell.", "r²SCAN": 1.78, "LAK": 1.67, "HSE06": 1.91}, {"note": "Its form is shallow in r²SCAN, and may ionise in a larger cell. Its form leaves a lasting rearrangement of the film.", "r²SCAN": 2.55, "LAK": 2.4}, {"note": "Its form is shallow in r²SCAN, and may ionise in a larger cell.", "r²SCAN": 4.53, "HSE06": 4.76}, {"note": "Its form leaves a lasting rearrangement of the film.", "r²SCAN": 5.16, "LAK": 4.79, "HSE06": 5.39}, {"member": "cell 8, site 97, O 100 (InZn2)", "note": "Its form is shallow in r²SCAN, and may ionise in a larger cell. Its form leaves a lasting rearrangement of the film. Its form relaxes to another structure in HSE06.", "LAK": 2.29, "HSE06": 2.73}]}, {"quantity": "the size of ¹⁷O's C_Q at the most changed O within 4 Å at charge +2, in MHz", "methods_and_checks": ["Plane-wave PAW DFT in VASP 6.6.1, with the potentials In_d, Ga_d_GW, Zn, O and H, at 450 eV, in a periodic amorphous cell of about 72 metal atoms, made self-consistent at the one k-point (¼, ¼, ¼). Each run begins with a rough one in PBEsol, which in a charged cell gives a BRMIX warning, as it starts from neutral atoms. Every run is a single point at a structure that r²SCAN relaxed in our DFT code, in a cell that a learned potential had quenched. A defect's structure is a minimum from a search about one site. It needn't be the lowest there, nor its charge the stable one. The cell has one defect for about 100 O, and a uniform background cancels any charge. Its O are matched to the perfect film's by the least movement, which also names any vacant site, and a distance from the defect is from the nearest of that site and its H. r²SCAN and LAK are meta-GGAs, and HSE06 is a screened hybrid. A quadrupole coupling, as NMR sees it, is C_Q = eQV_zz/h, where V_zz is the largest principal value in size of the electric field gradient at the nucleus, with the atoms at rest and no spin. η is that tensor's asymmetry, from 0 to 1, and near 1 the sign of C_Q means little. Q is 2.85783 for ²H, −25.58 for ¹⁷O, 772 for ¹¹⁵In, 107 for ⁷¹Ga and 122 for ⁶⁷Zn, in mb (Pyykkö, Mol. Phys. 116, 1328, 2018), the last good to 8%. The cores are frozen, so their polarisation is left out. The atoms described are any H, any hydroxyl's O, the nearest metal to any H on metal and, where electrons are trapped, the nearby metal or pair of metals whose spheres gain most s electrons in r²SCAN. Beside an H, those must also match the metals that hold the electrons in our DFT code. If that leaves no O or no metal, the most changed one is added, which is that within 4 Å whose 1s level the defect moves most, up or down. In, Ga and Zn count as bonded to O within 2.65, 2.35 and 2.5 Å, and to H within 2.45, 2.2 and 2.25, and H to O within 1.3. Against PySCF's r²SCAN with all electrons in 11 small molecules, the gradients at In, Ga and Zn were on average 10 to 12% too small with the usual potentials, and 2 to 4% with semicore ones, which free the next s and p shells. With either they were about 4% too small at O, and 3% too large at H. In four cells of amorphous InGaZnO₄, semicore potentials raised In's by 10%, Ga's by 9% and Zn's by 4%. No value here is corrected for that. In five defects' cells with the usual potentials, a cutoff of 600 eV or four k-points moved an element's in r²SCAN by under 1% on average. No larger cell was tried, and no second code has repeated a film. Against seven measured couplings of Zn, Ga and O in crystalline oxides and hydroxides, r²SCAN's median miss was 20%, which misses our bar of 15%, LAK's 20% and HSE06's 18%. r²SCAN's were 20 to 26% too small at three Ga, 43% at the one Zn, and up to 17% too large at three O. With semicore potentials, which we tried afterwards, its median miss was 18%. We found none at In or H, or in a film."], "members": [{"note": "Its form lies over another that a wider search found at its site.", "r²SCAN": 2.89, "LAK": 2.78, "HSE06": 3.0}, {"note": "Its form lies over another that a wider search found at its site.", "r²SCAN": 2.55, "LAK": 2.5, "HSE06": 2.58}, {"member": "cell 1, site 108, O 120 (In2Zn2)", "r²SCAN": 2.34, "LAK": 2.24, "HSE06": 2.5}, {"note": "Its form leaves a lasting rearrangement of the film. Its form lies over another that a wider search found at its site.", "r²SCAN": 4.96, "LAK": 4.67, "HSE06": 5.16}, {"note": "Its form leaves a lasting rearrangement of the film.", "r²SCAN": 2.77, "HSE06": 2.82}, {"r²SCAN": 2.45, "LAK": 2.28, "HSE06": 2.59}, {"r²SCAN": 1.57, "LAK": 1.59, "HSE06": 1.57}, {"member": "cell 2, site 166, O 116 (In4)", "note": "Its form leaves a lasting rearrangement of the film.", "r²SCAN": 1.72, "LAK": 1.59, "HSE06": 1.83}, {"note": "Its form lies over another that a wider search found at its site.", "r²SCAN": 1.48, "LAK": 1.36, "HSE06": 1.62}, {"note": "Its form leaves a lasting rearrangement of the film.", "r²SCAN": 3.29, "LAK": 3.14, "HSE06": 3.44}, {"note": "Its form leaves a lasting rearrangement of the film.", "r²SCAN": 1.72, "LAK": 1.7, "HSE06": 1.82}, {"note": "Its form leaves a lasting rearrangement of the film.", "r²SCAN": 4.69, "LAK": 4.27}, {"r²SCAN": 3.74, "LAK": 3.43, "HSE06": 3.95}, {"note": "Its form lies over another that a wider search found at its site."}, {"note": "Its form leaves a lasting rearrangement of the film."}, {"member": "cell 4, site 82, O 104 (In4)", "r²SCAN": 3.4, "LAK": 3.14, "HSE06": 3.65}, {"member": "cell 4, site 95, O 108 (In4)", "r²SCAN": 2.6, "LAK": 2.41, "HSE06": 2.74}, {"member": "cell 5, site 141, O 119 (In4)", "note": "Its form leaves a lasting rearrangement of the film.", "r²SCAN": 2.68, "LAK": 2.59}, {"note": "Its form lies over another that a wider search found at its site.", "r²SCAN": 1.69, "LAK": 1.63, "HSE06": 1.77}, {"r²SCAN": 5.38, "LAK": 4.9, "HSE06": 5.72}, {"note": "Its form lies over another that a wider search found at its site.", "r²SCAN": 4.62, "LAK": 4.23, "HSE06": 4.93}, {"r²SCAN": 2.23, "LAK": 2.11, "HSE06": 2.32}, {"r²SCAN": 1.38, "LAK": 1.26, "HSE06": 1.49}, {"note": "Its form lies over another that a wider search found at its site."}, {"member": "cell 6, site 154, O 164 (In3Zn)", "r²SCAN": 3.87, "LAK": 3.55, "HSE06": 4.06}, {"note": "Its form leaves a lasting rearrangement of the film. Its form lies over another that a wider search found at its site.", "r²SCAN": 5.18, "LAK": 4.77, "HSE06": 5.47}, {"note": "Its form lies over another that a wider search found at its site.", "LAK": 5.48, "HSE06": 6.26}, {"r²SCAN": 1.97, "LAK": 1.81, "HSE06": 2.1}, {"note": "Its form leaves a lasting rearrangement of the film.", "r²SCAN": 2.18, "LAK": 1.91, "HSE06": 2.4}, {"member": "cell 7, site 78, O 142 (In3Zn)", "note": "Its form leaves a lasting rearrangement of the film.", "LAK": 3.09, "HSE06": 3.4}, {"r²SCAN": 2.6, "LAK": 2.55, "HSE06": 2.66}, {"note": "Its form leaves a lasting rearrangement of the film."}, {"member": "cell 8, site 73, O 89 (InZn2)", "note": "Its form lies over another that a wider search found at its site.", "r²SCAN": 5.53, "LAK": 5.15, "HSE06": 5.77}, {"note": "Its form leaves a lasting rearrangement of the film. Its form relaxes to another structure in HSE06.", "r²SCAN": 2.63, "LAK": 2.54, "HSE06": 2.73}]}, {"quantity": "the size of ⁶⁷Zn's C_Q at the most changed metal within 4 Å at charge +2, in MHz", "methods_and_checks": ["Plane-wave PAW DFT in VASP 6.6.1, with the potentials In_d, Ga_d_GW, Zn, O and H, at 450 eV, in a periodic amorphous cell of about 72 metal atoms, made self-consistent at the one k-point (¼, ¼, ¼). Each run begins with a rough one in PBEsol, which in a charged cell gives a BRMIX warning, as it starts from neutral atoms. Every run is a single point at a structure that r²SCAN relaxed in our DFT code, in a cell that a learned potential had quenched. A defect's structure is a minimum from a search about one site. It needn't be the lowest there, nor its charge the stable one. The cell has one defect for about 100 O, and a uniform background cancels any charge. Its O are matched to the perfect film's by the least movement, which also names any vacant site, and a distance from the defect is from the nearest of that site and its H. r²SCAN and LAK are meta-GGAs, and HSE06 is a screened hybrid. A quadrupole coupling, as NMR sees it, is C_Q = eQV_zz/h, where V_zz is the largest principal value in size of the electric field gradient at the nucleus, with the atoms at rest and no spin. η is that tensor's asymmetry, from 0 to 1, and near 1 the sign of C_Q means little. Q is 2.85783 for ²H, −25.58 for ¹⁷O, 772 for ¹¹⁵In, 107 for ⁷¹Ga and 122 for ⁶⁷Zn, in mb (Pyykkö, Mol. Phys. 116, 1328, 2018), the last good to 8%. The cores are frozen, so their polarisation is left out. The atoms described are any H, any hydroxyl's O, the nearest metal to any H on metal and, where electrons are trapped, the nearby metal or pair of metals whose spheres gain most s electrons in r²SCAN. Beside an H, those must also match the metals that hold the electrons in our DFT code. If that leaves no O or no metal, the most changed one is added, which is that within 4 Å whose 1s level the defect moves most, up or down. In, Ga and Zn count as bonded to O within 2.65, 2.35 and 2.5 Å, and to H within 2.45, 2.2 and 2.25, and H to O within 1.3. Against PySCF's r²SCAN with all electrons in 11 small molecules, the gradients at In, Ga and Zn were on average 10 to 12% too small with the usual potentials, and 2 to 4% with semicore ones, which free the next s and p shells. With either they were about 4% too small at O, and 3% too large at H. In four cells of amorphous InGaZnO₄, semicore potentials raised In's by 10%, Ga's by 9% and Zn's by 4%. No value here is corrected for that. In five defects' cells with the usual potentials, a cutoff of 600 eV or four k-points moved an element's in r²SCAN by under 1% on average. No larger cell was tried, and no second code has repeated a film. Against seven measured couplings of Zn, Ga and O in crystalline oxides and hydroxides, r²SCAN's median miss was 20%, which misses our bar of 15%, LAK's 20% and HSE06's 18%. r²SCAN's were 20 to 26% too small at three Ga, 43% at the one Zn, and up to 17% too large at three O. With semicore potentials, which we tried afterwards, its median miss was 18%. We found none at In or H, or in a film."], "members": [{"member": "cell 1, site 108, Zn 65 (3 O)", "r²SCAN": 50.8, "LAK": 51.2, "HSE06": 52.2}, {"member": "cell 1, site 127, Zn 68 (4 O)", "note": "Its form leaves a lasting rearrangement of the film. Its form lies over another that a wider search found at its site.", "r²SCAN": 13.3, "LAK": 13.5, "HSE06": 14.1}, {"HSE06": 47.8}, {"note": "Its form leaves a lasting rearrangement of the film.", "r²SCAN": 26.3, "LAK": 26.8, "HSE06": 26.6}, {"note": "Its form lies over another that a wider search found at its site."}, {"note": "Its form lies over another that a wider search found at its site.", "r²SCAN": 21.7, "HSE06": 22.1}, {"note": "Its form lies over another that a wider search found at its site."}, {"note": "Its form leaves a lasting rearrangement of the film. Its form lies over another that a wider search found at its site.", "r²SCAN": 27.0, "LAK": 27.4, "HSE06": 27.7}, {"r²SCAN": 46.4, "HSE06": 46.9}, {"note": "Its form leaves a lasting rearrangement of the film."}, {"member": "cell 8, site 73, Zn 64 (3 O)", "note": "Its form lies over another that a wider search found at its site.", "r²SCAN": 60.0, "LAK": 60.8, "HSE06": 60.6}]}, {"quantity": "the size of ⁶⁷Zn's C_Q at a metal with a share of the trapped electrons at charge 0, in MHz", "methods_and_checks": ["Plane-wave PAW DFT in VASP 6.6.1, with the potentials In_d, Ga_d_GW, Zn, O and H, at 450 eV, in a periodic amorphous cell of about 72 metal atoms, made self-consistent at the one k-point (¼, ¼, ¼). Each run begins with a rough one in PBEsol, which in a charged cell gives a BRMIX warning, as it starts from neutral atoms. Every run is a single point at a structure that r²SCAN relaxed in our DFT code, in a cell that a learned potential had quenched. A defect's structure is a minimum from a search about one site. It needn't be the lowest there, nor its charge the stable one. The cell has one defect for about 100 O, and a uniform background cancels any charge. Its O are matched to the perfect film's by the least movement, which also names any vacant site, and a distance from the defect is from the nearest of that site and its H. r²SCAN and LAK are meta-GGAs, and HSE06 is a screened hybrid. A quadrupole coupling, as NMR sees it, is C_Q = eQV_zz/h, where V_zz is the largest principal value in size of the electric field gradient at the nucleus, with the atoms at rest and no spin. η is that tensor's asymmetry, from 0 to 1, and near 1 the sign of C_Q means little. Q is 2.85783 for ²H, −25.58 for ¹⁷O, 772 for ¹¹⁵In, 107 for ⁷¹Ga and 122 for ⁶⁷Zn, in mb (Pyykkö, Mol. Phys. 116, 1328, 2018), the last good to 8%. The cores are frozen, so their polarisation is left out. The atoms described are any H, any hydroxyl's O, the nearest metal to any H on metal and, where electrons are trapped, the nearby metal or pair of metals whose spheres gain most s electrons in r²SCAN. Beside an H, those must also match the metals that hold the electrons in our DFT code. If that leaves no O or no metal, the most changed one is added, which is that within 4 Å whose 1s level the defect moves most, up or down. In, Ga and Zn count as bonded to O within 2.65, 2.35 and 2.5 Å, and to H within 2.45, 2.2 and 2.25, and H to O within 1.3. Against PySCF's r²SCAN with all electrons in 11 small molecules, the gradients at In, Ga and Zn were on average 10 to 12% too small with the usual potentials, and 2 to 4% with semicore ones, which free the next s and p shells. With either they were about 4% too small at O, and 3% too large at H. In four cells of amorphous InGaZnO₄, semicore potentials raised In's by 10%, Ga's by 9% and Zn's by 4%. No value here is corrected for that. In five defects' cells with the usual potentials, a cutoff of 600 eV or four k-points moved an element's in r²SCAN by under 1% on average. No larger cell was tried, and no second code has repeated a film. Against seven measured couplings of Zn, Ga and O in crystalline oxides and hydroxides, r²SCAN's median miss was 20%, which misses our bar of 15%, LAK's 20% and HSE06's 18%. r²SCAN's were 20 to 26% too small at three Ga, 43% at the one Zn, and up to 17% too large at three O. With semicore potentials, which we tried afterwards, its median miss was 18%. We found none at In or H, or in a film."], "members": [{"member": "cell 2, site 166, Zn 65 (3 O)", "note": "Its form is shallow in r²SCAN, and may ionise in a larger cell.", "r²SCAN": 21.5, "LAK": 21.3, "HSE06": 21.7}, {"r²SCAN": 17.8, "LAK": 18.6, "HSE06": 19.1}, {"member": "cell 6, site 77, Zn 71 (3 O)", "note": "Its form leaves a lasting rearrangement of the film.", "r²SCAN": 22.6, "LAK": 23.6, "HSE06": 23.5}], "agreement": {"margin": 0.2, "all methods": {"on_each_member's_sign": {"agree": 3, "disagree": 0}, "on_each_pair's_order": {"agree": 3, "disagree": 0}}, "LAK against r²SCAN": {"on_each_member's_sign": {"agree": 3, "disagree": 0}, "on_each_pair's_order": {"agree": 3, "disagree": 0}, "mean_difference": 0.533, "mean_absolute_difference_as_percent_of_the_mean_size": 3.2}, "HSE06 against r²SCAN": {"on_each_member's_sign": {"agree": 3, "disagree": 0}, "on_each_pair's_order": {"agree": 3, "disagree": 0}, "mean_difference": 0.8, "mean_absolute_difference_as_percent_of_the_mean_size": 3.9, "mean_absolute_difference_in_changes_between_members_as_percent_of_their_mean_size": 22.9}}}]}